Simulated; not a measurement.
{"formula": "Cs2Ba2US6", "space_group": "C2/m", "property": "spin–orbit splittings at the band edges", "method": {"name": "r²SCAN with spin–orbit coupling", "program": "dft", "known_error": "In our tests on 11 semiconductors with no atom heavier than tellurium, r²SCAN's split-off energies were typically 5% under the measured ones (in Carrier and Wei, arXiv:cond-mat/0403409), while its gaps are usually too narrow, and its spin splittings have had only one test against measurement (Sakano et al., arXiv:1205.3005)."}, "notes": ["The bands, and so the gap, were made self-consistent with spin–orbit coupling, with no atom moved.", "The crystal has an inversion, which with time reversal keeps every level twofold, so no band's spins are split.", "Coordinates of k are in the reciprocal axes of the conventional cell.", "The remaining notes are on the crystal's structure and ground state.", "The gap in r²SCAN+rVV10 is typically 20 to 30% too narrow, by our tests.", "With spin–orbit coupling a gap in r²SCAN+rVV10 is usually too narrow, so it needn't be nearer the real one than the gap without."], "values": {"r²SCAN_gap_without_the_coupling_eV": 1.27, "r²SCAN_gap_with_the_coupling_eV": 1.11, "valence_top_at": "zone-boundary point k = (0.5, 0.5, −0.5)", "conduction_bottom_at": "Γ", "valence_spin_splitting_meV": 0, "valence_spin_splitting_coefficient_α_eV_Å": 0, "conduction_spin_splitting_meV": 0, "conduction_spin_splitting_coefficient_α_eV_Å": 0}, "structure": {"cell": {"a": 7.724, "b": 12.888, "c": 8.351, "beta": 108.25}, "sites": [["Cs", "4g", 0, 0.1796, 0], ["Ba", "4h", 0, 0.3373, 0.5], ["U", "2c", 0, 0, 0.5], ["S", "4i", 0.2059, 0, 0.3111], ["S", "8j", 0.2026, 0.1416, 0.6843]], "relaxed_in": "r²SCAN+rVV10", "starting_structure": "a calculated one from the Alexandria database"}, "ground_state": {"method": "r²SCAN+rVV10", "program": "dft", "energy_above_hull_meV_per_atom": 59, "magnetic_order": "none"}, "notes_on_the_results": {"notes": ["Without the coupling, neither edge is a threefold level that lies clear of the other bands, so no split-off energy is given."]}, "run_times": {"this_property": ["r²SCAN single point, 2 runs (11 atoms): 9 s (3×3×3 k-mesh) and 22 s (100 k-points) on 4 vCPUs (AMD EPYC).", "r²SCAN single point with band energies, 2 runs (11 atoms, 3×3×3 k-mesh): 12 s (bands at 74 k-points) and 14 s (bands at 45 k-points) on 16 vCPUs.", "r²SCAN+SOC single point with band energies (11 atoms, 3×3×3 k-mesh, with a search for the band edges over many further k-points): 14 s on 16 vCPUs (AMD EPYC).", "Together these used 13 vCPU-minutes."]}}